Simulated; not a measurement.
{"formula": "Sr2SeS", "space_group": "P4/mmm", "property": "refractive index and optical absorption", "method": {"name": "r²SCAN+rVV10 by independent particles, moved to HSE06's gap, without excitons, local fields, phonons or spin–orbit coupling", "program": "dft", "known_error": "In our tests on 54 crystals with direct gaps over 1.2 eV, it missed the refractive index measured below the gap by 3% on average, while Abbe numbers were about a quarter too high, and absorption near the edge was often only half the measured."}, "notes": ["The onsets share the error of HSE06's gap. In our tests on 150 semiconductors to which it gave 1 to 4 eV, HSE06 missed the measured gap by 0.3 eV on average, and was up to about 1 eV too narrow in ionic ones.", "The remaining notes are on the crystal's structure and ground state.", "The gap in r²SCAN+rVV10 is typically 20 to 30% too narrow, by our tests."], "caution": "Some of these results are doubtful; see the notes after them.", "values": {"refractive_index_at_long_wavelengths": 2.13, "electronic_permittivity": 4.52, "refractive_index_at_589_nm": 2.22, "birefringence_at_long_wavelengths": 0.002, "birefringence_at_589_nm": 0.002, "abbe_number": 16, "onset_of_direct_absorption_at_1_per_μm_eV": 3.75, "onset_above_band_gap_eV": 0.53, "onset_of_direct_absorption_at_10_per_μm_eV": 3.9, "direct_absorption_at_589_nm_per_μm": 0, "efficiency_of_an_ideal_solar_cell_0.5_μm_thick_by_direct_absorption_percent": 0.6}, "structure": {"cell": {"a": 4.337, "c": 6.133}, "sites": [["Sr", "1a", 0, 0, 0], ["Sr", "1d", 0.5, 0.5, 0.5], ["Se", "1b", 0, 0, 0.5], ["S", "1c", 0.5, 0.5, 0]], "relaxed_in": "r²SCAN+rVV10", "starting_structure": "a calculated one from the Open Quantum Materials Database"}, "ground_state": {"method": "r²SCAN+rVV10", "program": "dft", "energy_above_hull_meV_per_atom": 14, "magnetic_order": "none"}, "notes_on_the_results": {"notes": ["Every transition is moved up by 0.52 eV, which makes the least direct gap 3.22 eV, as in HSE06. That is also its band gap.", "The transition across r²SCAN+rVV10's least direct gap, at Γ, is weak: its Kane energy 2|p|²/m is 0.18 eV, as a mean over polarisations (0.26 across c and 0.00 along c). That is summed over the 3 transitions within about 0.03 eV of the lowest. The first transition at that point whose mean Kane energy is 1 eV or more lies 0.55 eV higher.", "Direct absorption that is under 1 per μm, but can still matter in a thick piece, begins at the least direct gap of 3.22 eV.", "The polarisations' onsets lie close together: their spread, from where one reaches 1 per μm to where all do, is 0.02 eV.", "Up to 10 eV, the mean ε₂, smoothed by 0.1 eV, has peaks of 6.8 at 7.0 eV and 6.9 at 7.8 eV.", "Spin–orbit coupling, which is left out, narrows the band gap by 0.10 eV, and may move the onsets by as much.", "The remaining notes are on the crystal's structure and ground state.", "Another structure of this formula, one from the Materials Project in space group R-3m, lies 8 meV per atom below the crystal."]}, "run_times": {"this_property": ["HSE06 single point with band energies (4 atoms, 72 k-points, bands at 1 k-point): 11 s on 16 vCPUs (AMD EPYC).", "r²SCAN+rVV10 single point with independent-particle optics, 2 runs (4 atoms, 150 k-points): 10 s (1 k-point for the optics, 20 empty bands) and 61 s (32 empty bands, k·p interpolation between the k-points) on 4 vCPUs (AMD EPYC).", "Together these used 7.7 vCPU-minutes."]}}